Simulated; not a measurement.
{"formula": "LaNi2AsN", "space_group": "Cmcm", "property": "orbital make-up of the electronic states", "method": {"name": "r²SCAN, with Löwdin's projections of the states", "program": "our DFT code", "known_error": "In our tests on 61 crystals, our DFT code and VASP agreed within 0.05 eV on a centre and 1 point on a share nine times in ten, but another choice of orbitals often changes a share by 10 to 60% of itself, and typically moves a centre by 0.1 eV, or by 0.3 for an early metal's d and 0.7 for a metal's p."}, "notes": ["Our DFT code projects the states on free atoms' orbitals, made orthogonal by Löwdin's method, and our own script averages over energy, so counts and shares are approximate.", "A shell's centre is the mean energy of the middle 80% of its filled states, over all its element's atoms, and its marks are the means around their 10% and 90% points. Its count includes its share of the bonds, so a formally empty shell has one too.", "What a shell has below the lowest energy that is counted, as in the 2s bands of N, O and F, is left out, so its count can be short.", "Energies are from the Fermi level, and states are counted down to −12 eV, or −17 for As 4s. A shell may have gaps between its marks, so its centre is a mean and needn't be a level. Weight in a distant band can pull a mark far out, and the centre too.", "Densities of states are of both spins, and are converged to about 5%, except beside narrow peaks and in dips. Those at the Fermi level are averaged over about 0.1 eV, so beside a steep edge they take in its tail.", "The rest of the states lies in shells that aren't named, such as most elements' outer s, or in no orbital, as between the atoms. Most metals' empty p shells aren't projected on, so their neighbours' counts and shares take in part of that weight.", "The d shell of La is wide enough to take in part of the neighbours' states, so its weight in the filled states and at the Fermi level can be too high.", "The f shell of La is empty in the free atom, so its count is mixed in from other states, and its weight in the filled states and at the Fermi level depends much on the projection."], "structure": {"cell": {"a": 3.702, "b": 11.373, "c": 6.918}, "sites": [["La", "4c", 0, 0.4616, 0.25], ["Ni", "8f", 0, 0.1689, 0.0533], ["As", "4c", 0, 0.7319, 0.25], ["N", "4a", 0, 0, 0]], "relaxed_in": "r²SCAN", "starting_structure": "a calculated one from the Materials Project"}, "values": {"filled_shells": {"La 5d": {"electrons_per_atom": 1.8, "centre_eV": -2.89, "lower_mark_eV": -5.6, "upper_mark_eV": -0.7}, "La 4f": {"electrons_per_atom": 0.2, "centre_eV": -1.84, "lower_mark_eV": -4.7, "upper_mark_eV": -0.2}, "Ni 3d": {"electrons_per_atom": 8.8, "centre_eV": -2.09, "lower_mark_eV": -4.1, "upper_mark_eV": -0.7}, "As 4s": {"electrons_per_atom": 1.6, "centre_eV": -12.14, "lower_mark_eV": -13.0, "upper_mark_eV": -8.9}, "As 4p": {"electrons_per_atom": 3.7, "centre_eV": -4.49, "lower_mark_eV": -6.3, "upper_mark_eV": -1.8}, "N 2p": {"electrons_per_atom": 4.0, "centre_eV": -3.21, "lower_mark_eV": -5.0, "upper_mark_eV": -0.5}}, "states_at_the_fermi_level_per_eV_per_atom": 0.7, "mean_states_per_eV_per_atom_in_ranges_from_the_fermi_level": {"−1.5 to 0 eV": 0.95, "−0.3 to 0 eV": 0.64, "0 to 0.3 eV": 0.61, "0 to 1.5 eV": 0.39}, "shares_at_the_fermi_level_percent": {"Ni 3d": 55, "N 2p": 15, "As 4p": 14, "La 5d": 6, "La 4f": 4, "As 4s": 1, "the rest": 5}, "states_at_the_fermi_level_per_eV_per_atom_of_its_element": {"La 5d": 0.2, "La 4f": 0.13, "Ni 3d": 0.97, "As 4s": 0.037, "As 4p": 0.49, "N 2p": 0.54}}, "ground_state": {"method": "r²SCAN", "program": "our DFT code", "energy_above_hull_meV_per_atom": 0, "magnetic_order": "none"}, "notes_on_the_results": {"notes": ["Within 1.5 eV of the Fermi level the density of states, per eV and atom and averaged over about 0.1 eV, is highest (1.70) at the lower end of that range. Within 1.5 eV of the Fermi level it is lowest (0.14) at the upper end of that range."]}, "run_times": {"this_property": ["Our DFT code, r²SCAN single point with density of states (10 atoms, 500 k-points, 3,610-point k-mesh for the density of states): 65 s on 16 vCPUs (Intel Xeon)."]}}